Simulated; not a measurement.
{"formula": "BaAg2SiSeS3", "space_group": "P1", "property": "Seebeck coefficient against doping and temperature", "of": {"carriers": "holes"}, "method": {"name": "Boltzmann equation at a constant relaxation time, on r²SCAN's bands with spin–orbit coupling", "program": "The DFT code and BoltzTraP2 26.3.1", "known_error": "In our only tests with gaps over 1 eV in r²SCAN, on three oxides and TiCoSb, whose gaps reach 2.2 eV, it fell short of all 14 measured coefficients, typically by a third."}, "notes": ["BoltzTraP2 interpolated the bands from 375 k-points that symmetry leaves distinct, and misses further points near the edges by about 1 meV.", "Each mass is that of one parabolic band with as many holes and the same conductivity or Seebeck coefficient.", "The values without an axis are for grains of all orientations side by side. In so low a symmetry the axes are the conductivity's principal ones, which are found anew at each doping and temperature.", "While one sign of carrier conducts, the coefficient depends on how the relaxation time changes with energy, and not on its length. The second set of values has scattering in proportion to the density of states, which in doped crystals missed measurements by more, nearly always falling short, and sometimes had the wrong sign.", "The highest power factor is sought among the dopings of 10¹⁷ to 10²¹ per cm³ that give the coefficient the carriers' own sign, and leave the Fermi level within 0.5 eV of the gap.", "Doping only moves the Fermi level in the static crystal's bands, which is crude at 10²¹ per cm³. Phonon drag and polarons are left out, and whether the crystal can be so doped or so heated isn't calculated.", "The remaining notes are on the crystal's structure and ground state.", "r²SCAN puts Cu's and Ag's filled d levels too high, so such a compound's gap is typically 0.6 to 1.1 eV too narrow, and can close."], "caution": "Some of these results are doubtful; see the notes after them.", "values": {"net_doping_per_cm3": [1e+18, 1e+19, 1e+20, 1e+21], "seebeck_coefficient_microvolt_per_K": {"300 K": [393, 204, 65, null], "600 K": [485, 290, 120, null], "900 K": [541, 345, 164, null]}, "seebeck_coefficient_with_scattering_by_density_of_states_microvolt_per_K": {"300 K": [342, 159, 37, null], "600 K": [432, 238, 75, null], "900 K": [482, 287, 108, null]}, "seebeck_coefficient_by_axis_microvolt_per_K": {"best conducting": {"300 K": [394, 204, 65, null], "600 K": [486, 291, 121, null], "900 K": [543, 347, 167, null]}, "second": {"300 K": [394, 204, 65, null], "600 K": [485, 290, 120, null], "900 K": [541, 345, 163, null]}, "third": {"300 K": [392, 203, 64, null], "600 K": [483, 288, 117, null], "900 K": [538, 342, 161, null]}}, "conductivity_over_relaxation_time_1e18_per_ohm_m_s": {"300 K": [0.061, 0.6, 5.5, null], "600 K": [0.057, 0.57, 5.3, null], "900 K": [0.054, 0.53, 5.0, null]}, "conductivity_over_relaxation_time_by_axis_1e18_per_ohm_m_s": {"best conducting": {"300 K": [0.074, 0.73, 6.7, null], "600 K": [0.07, 0.69, 6.5, null], "900 K": [0.066, 0.66, 6.2, null]}, "second": {"300 K": [0.066, 0.66, 6.0, null], "600 K": [0.063, 0.62, 5.8, null], "900 K": [0.059, 0.58, 5.5, null]}, "third": {"300 K": [0.043, 0.42, 3.8, null], "600 K": [0.04, 0.39, 3.6, null], "900 K": [0.037, 0.37, 3.4, null]}}, "undoped_seebeck_coefficient_microvolt_per_K": {"600 K": -268, "900 K": -174}, "undoped_seebeck_coefficient_with_scattering_by_density_of_states_microvolt_per_K": {"600 K": -599, "900 K": -387}, "undoped_seebeck_coefficient_by_axis_microvolt_per_K": {"best conducting": {"600 K": -335, "900 K": -214}, "second": {"600 K": -224, "900 K": -145}, "third": {"600 K": -206, "900 K": -141}}, "undoped_conductivity_over_relaxation_time_1e18_per_ohm_m_s": {"600 K": 1.7e-05, "900 K": 0.0016}, "undoped_conductivity_over_relaxation_time_by_axis_1e18_per_ohm_m_s": {"best conducting": {"600 K": 2.2e-05, "900 K": 0.0021}, "second": {"600 K": 1.8e-05, "900 K": 0.0017}, "third": {"600 K": 1.1e-05, "900 K": 0.0011}}, "undoped_carriers_of_each_sign_per_cm3": {"600 K": 110000000000000.0, "900 K": 1.2e+16}, "fermi_level_below_the_valence_band_top_eV": {"300 K": [-0.05, 0.02, 0.16, null], "600 K": [-0.16, -0.04, 0.14, null], "900 K": [-0.3, -0.11, 0.11, null]}, "conductivity_mass_in_electron_masses": {"300 K": [0.46, 0.47, 0.51, null], "600 K": [0.49, 0.49, 0.53, null], "900 K": [0.52, 0.53, 0.56, null]}, "seebeck_mass_in_electron_masses": {"300 K": [0.46, 0.46, 0.48, null], "600 K": [0.47, 0.47, 0.48, null], "900 K": [0.48, 0.49, 0.5, null]}, "highest_power_factor_over_relaxation_time_1e10_W_per_m_K2_s": {"300 K": 2.8, "600 K": 7.7, "900 K": 14}, "doping_at_that_power_factor_per_cm3": {"300 K": 3e+19, "600 K": 8e+19, "900 K": 2e+20}, "seebeck_coefficient_at_that_power_factor_microvolt_per_K": {"300 K": 130, "600 K": 136, "900 K": 132}, "gap_of_these_bands_eV": 1.23}, "structure": {"cell": {"a": 6.281, "b": 6.321, "c": 6.324, "alpha": 112.42, "beta": 115.09, "gamma": 100.22}, "sites": [["Ag", "1a", 0, 0, 0], ["Ag", "1a", 0.4065, 0.3794, 0.0031], ["Ba", "1a", 0.1975, 0.6912, 0.4895], ["Si", "1a", 0.7175, 0.2086, 0.5144], ["Se", "1a", 0.3735, 0.8588, 0.1276], ["S", "1a", 0.0491, 0.1761, 0.514], ["S", "1a", 0.6756, 0.5319, 0.5027], ["S", "1a", 0.7337, 0.2253, 0.8648]], "relaxed_in": "r²SCAN", "starting_structure": "a calculated one from the Open Quantum Materials Database"}, "ground_state": {"method": "r²SCAN", "program": "dft", "energy_above_hull_meV_per_atom": 6, "magnetic_order": "none"}, "notes_on_the_results": {"notes": ["The bands have a gap of 1.23 eV, against a gap of 1.23 eV without spin–orbit coupling.", "Within 0.3 eV of their top, the valence bands have maxima at the zone-boundary point k = (0.5, 0.5, −0.5) (one valley). Here k is in the reciprocal axes of the conventional cell. Valleys with a barrier of under 15 meV between them count as one.", "The undoped values hang on the gap, and the coefficient above all on the assumption that electrons and holes have the same relaxation time. At 600 and 900 K they hold only for a perfect crystal, since a real one's defects can outnumber so few carriers. At 600 K the coefficient can be tens of μV/K off, since the sums count no state over 18 kT from the Fermi level. At 300 K the gap is too wide for the sums to give them.", "A null Seebeck coefficient at one doping is where the Fermi level would lie over 0.5 eV beyond the gap, which wasn't calculated."]}, "run_times": {"this_property": ["r²SCAN+SOC single point with band energies, 3 runs (8 atoms, 4×4×4 k-mesh): from 45 s (bands at 112 k-points) to 86 s (bands at 139 k-points) on 16 vCPUs (Intel Xeon), summing to 3.4 min.", "BoltzTraP2, band interpolation and Boltzmann transport (8 atoms, 6 bands, 375 irreducible k-points): 9 s on 4 vCPUs (AMD EPYC).", "BoltzTraP2, band interpolation and search for valleys (8 atoms, 6 bands, 375 irreducible k-points): 6 s on 4 vCPUs (AMD EPYC).", "Together these used 55 vCPU-minutes."]}}